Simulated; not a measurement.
{"formula": "AuIn3Sn2S8", "space_group": "R3m", "property": "Bader charges", "method": {"name": "r²SCAN, with Bader's analysis of the density", "program": "our DFT code", "known_error": "In our tests on over 100 crystals, our DFT code's and VASP's mean charges of an element differed by 0.01 e in the median, and by about 0.3 e at most, in perchlorates, where our DFT code's match a calculation with all the electrons."}, "notes": ["Sites are numbered by element in the order of the structure's list, and are given only where an element's atoms differ by 0.05 e or more.", "A Bader charge is not an oxidation state: in a salt it's usually smaller, and in an alloy it also counts how the atoms share the space.", "Our own script averages the atoms' charges, and gives any maximum of the density on a bond between two like atoms of a non-metal or metalloid to those atoms.", "Electrons between the atoms, as in an electride, count as an atom's unless the density has a maximum there.", "The values leave out spin–orbit coupling."], "caution": "The crystal's structure or ground state is in some doubt; see the notes after the results.", "structure": {"cell": {"a": 7.955, "c": 18.113}, "sites": [["Au", "3a", 0, 0, 0], ["In", "9b", 0.1644, 0.8356, 0.2125], ["Sn", "3a", 0, 0, 0.372], ["Sn", "3a", 0, 0, 0.7736], ["S", "3a", 0, 0, 0.1369], ["S", "3a", 0, 0, 0.6264], ["S", "9b", 0.1431, 0.8569, 0.4613], ["S", "9b", 0.1765, 0.8235, 0.9581]], "relaxed_in": "r²SCAN", "starting_structure": "a calculated one from the Alexandria database"}, "values": {"mean_charges_e": {"Au": 0.24, "In": 1.43, "Sn": 1.37, "S": -0.91}, "charges_of_unlike_sites_e": {"Sn1": 1.62, "Sn2": 1.13, "S1": -0.88, "S2": -0.98, "S3": -0.95, "S4": -0.85}, "mean_basin_volumes_Å3": {"Au": 27.0, "In": 15.8, "Sn": 20.2, "S": 27.0}}, "ground_state": {"method": "r²SCAN", "program": "our DFT code", "energy_above_hull_meV_per_atom": 85, "magnetic_order": "none"}, "notes_on_the_results": {"notes": ["The remaining notes are on the crystal's structure and ground state.", "The ground state's bands, in r²SCAN, touch or overlap only slightly, and that functional can close a real gap."]}, "run_times": {"this_property": ["Our DFT code, r²SCAN single point with Bader charges (14 atoms, 7×7×7 k-mesh): 12 s on 16 vCPUs (AMD EPYC)."]}}